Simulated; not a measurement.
{"formula": "Cr2ZrTe4", "space_group": "C2/m", "property": "band gap", "method": {"name": "HSE06, without phonons or spin–orbit coupling", "program": "dft", "known_error": "In our tests HSE06 left no gap in two magnets that are measured to have one of about 1 eV or more."}, "notes": ["The calculation keeps the crystal's symmetry, so it could miss a gap that needs orbitals or charges to order, or atoms to pair.", "The remaining notes are on the crystal's structure and ground state.", "r²SCAN+rVV10 can give a metal moments that are too large, or that the real one lacks, and can choose the wrong order.", "r²SCAN puts the magnetic metals Cr, Fe and Co too low in energy beside many of their compounds, so this crystal's energy above the hull may be too high."], "values": {"band_gap_eV": 0.0}, "structure": {"cell": {"a": 14.764, "b": 3.978, "c": 7.104, "beta": 118.1}, "sites": [["Cr", "4i", 0.257, 0, 0.2767], ["Zr", "2a", 0, 0, 0], ["Te", "4i", 0.1261, 0, 0.4567], ["Te", "4i", 0.3641, 0, 0.0338]], "relaxed_in": "r²SCAN+rVV10", "starting_structure": "a calculated one from the Alexandria database"}, "ground_state": {"method": "r²SCAN+rVV10", "program": "dft", "energy_above_hull_meV_per_atom": 35, "band_gap_eV": 0.0, "band_gap_with_spin_orbit_eV": 0.0, "magnetic_order": "ferromagnetic"}, "notes_on_the_results": {"notes": ["It isn't counted as a half-metal in HSE06: the minority spin has a gap of 0.45 eV, but the Fermi level lies at or beyond its upper edge."]}, "run_times": {"this_property": ["HSE06 single point with band energies, 2 runs (7 atoms, 80 k-points, bands at 12 k-points, spin-polarised): 61 to 68 s each on 16 vCPUs (AMD EPYC).", "PBEsol+U single point, 6 runs (7 atoms, 16 k-points, spin-polarised): 6 to 10 s each on 4 vCPUs (AMD EPYC), summing to 47 s.", "PBEsol+U search for the lowest filling of the orbitals (7 atoms, 16 k-points, spin-polarised, light settings): 4 s on 4 vCPUs (AMD EPYC).", "Together these used 38 vCPU-minutes."]}}